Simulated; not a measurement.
{"formula": "Ca3Ni2Sn7", "space_group": "Cmmm", "property": "optical response and colour of a metal", "method": {"name": "r²SCAN", "program": "dft", "known_error": "In our tests on 21 metals, its reflectance near 633 nm missed the measured one by 4 percentage points in the median, but by 19 to 28 in copper, TiN and AuAl₂, and in an earlier test by 38 in VN."}, "notes": ["The spectrum is that of independent particles, without local fields or spin–orbit coupling. The free electrons' damping isn't calculated, but taken as 0.1 eV. The transitions between bands are smeared by 0.1 eV, and their lifetimes, which would smooth peaks and dips, are left out.", "A reflectance is a flat surface's at normal incidence, and the colour is that of its mirror reflection in daylight. They and ε are means over polarisations. The film is free-standing and has that mean ε, and the sunlight is AM1.5G. The sphere is far smaller than the wavelength, and a value for a range is a mean over photon energy. The dip is the lowest clear local minimum from 390 to 750 nm, and its place is only rough.", "The lowest plasmon is taken as the first energy at which ε₁ rises through zero with an ε₂ under 2, or under 5 if that zero is sharp. The strongest peak of energy loss can lie far higher. Over 8 eV ε₁ often grazes zero, so the plasmon can be many eV wide, and another zero could have counted. Its energy hasn't been tested against measurement."], "structure": {"cell": {"a": 4.548, "b": 27.603, "c": 4.613}, "sites": [["Ca", "2a", 0, 0, 0], ["Ca", "4j", 0, 0.316, 0.5], ["Ni", "4i", 0, 0.1288, 0], ["Sn", "2c", 0.5, 0, 0.5], ["Sn", "4i", 0, 0.2183, 0], ["Sn", "4i", 0, 0.4116, 0], ["Sn", "4j", 0, 0.0888, 0.5]], "relaxed_in": "r²SCAN", "starting_structure": "a calculated one from the Alexandria database"}, "values": {"unscreened_plasma_energy_of_free_electrons_eV": 4.42, "least_unscreened_plasma_energy_over_polarisations_eV": 2.86, "polarisation_of_plasmon_and_onset": "along c", "lowest_plasmon_eV": 13.33, "interband_onset_eV": null, "reflectance_percent": {"450 nm": 56, "550 nm": 48, "633 nm": 54, "650 nm": 55}, "permittivity_at_633_nm": {"ε1": -3.1, "ε2": 16}, "dip_in_reflectance": {"wavelength_nm": 550, "reflectance_percent": 48}, "interband_ε2": {"0.5 eV": 75, "0.75 eV": 36, "1 eV": 33, "1.25 eV": 26, "1.5 eV": 22, "2 eV": 15, "3 eV": 15, "5 eV": 6.2}, "plasmonic_quality_−ε1/ε2_at_633_nm": 0.2, "colour_CIELAB": {"L*": 76, "a*": 4, "b*": -6, "C*": 7}, "sunlight_absorbed_by_an_opaque_piece_percent": 38, "daylight_through_a_10_nm_film_percent": 26, "width_of_hyperbolic_range_eV": 0.0, "absorption_of_a_small_sphere_in_water_um2_per_um3": {"400 to 700 nm": 15, "700 to 1350 nm": 5.7}, "mean_interband_ε2_from_800_to_2500_nm": 34}, "ground_state": {"method": "r²SCAN", "program": "dft", "energy_above_hull_meV_per_atom": 31, "magnetic_order": "none"}, "notes_on_the_results": {"notes": ["The free electrons' plasma energy is 4.42 eV (4.9 along a, 2.9 along b and 5.1 along c). The plasmon is given for light polarised along c, where the crystal conducts best. That polarisation's ε₁ first rises through zero at 2.19 eV, but with an ε₂ of 12 that is too damped to count as a plasmon. The lowest zero that is sharp, or has little loss, is the plasmon at 13.33 eV.", "Up to 8 eV, the mean ε₂ of the transitions between bands has a local peak of 20 at 2.5 eV. For light polarised along c, the ε₂ of the transitions between bands is already over 1 at 0.3 eV, the lowest energy that is looked at, so no onset is given. A clear window, in which it stays under 1 just above the plasmon, is looked for only where the plasmon lies under 5 eV.", "At 633 nm, depending on the polarisation, it reflects 50% along a, 59% along b and 53% along c, a contrast of 9 points.", "Between 0.5 and 5 eV, a small sphere of it in water absorbs with its most prominent peak at 2.15 eV, where its cross-section for each volume is 15 μm² per μm³ and ε is −0.82 + 12i for the polarisation that absorbs most. By 5 eV that cross-section has risen further, to 86. The sphere's plasmon needs ε₁ near −3.5 and a small ε₂.", "From 2.03 eV to 2.56 eV, ε₁ is negative for one polarisation and positive for another, and that is the widest of several such stretches. But to count as hyperbolic it has to be larger in size than ε₂ in both, and no such range is 0.05 eV wide. Within that stretch it comes nearest at 2.46 eV, where ε is 0.46 + 23i along a, −3.6 + 22i along b and 2.5 + 16i along c."]}, "run_times": {"this_property": ["r²SCAN single point with independent-particle optics (12 atoms, 200 k-points, 190 bands, k·p interpolation between the k-points): 3.5 min on 4 vCPUs (AMD EPYC)."]}}